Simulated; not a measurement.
{"formula": "WMoTe3Se", "space_group": "P-6m2", "property": "refractive index and optical absorption", "method": {"name": "r²SCAN+rVV10 by independent particles, moved to HSE06's gap, without excitons, local fields, phonons or spin–orbit coupling", "program": "dft", "known_error": "In our test on PbTe, whose gap spin–orbit coupling nearly closes, this method falsely made it a solar cell of 28% efficiency."}, "notes": ["Local fields would lower the index and the absorption most for light polarised perpendicular to its layers. In our tests on four layered semiconductors, that index less the one within the layers was 0.2 to 0.6 too high, so a large birefringence may be half the real one, and a small one many times too small or of the wrong sign. If p, d or f levels of W and Te form a band edge, spin–orbit coupling mixes them, which can brighten a weak or forbidden transition, though not one that parity forbids, and can shrink the spread between polarisations.", "The remaining notes are on the crystal's structure and ground state.", "The ground state's two gaps alone don't show whether spin–orbit coupling has inverted the bands.", "With spin–orbit coupling a gap in r²SCAN+rVV10 is usually too narrow, unless the bands are inverted, so it needn't be nearer the real one than the gap without."], "caution": "Some of these results are doubtful; see the notes after them.", "structure": {"cell": {"a": 3.474, "c": 27.927}, "sites": [["W", "1a", 0, 0, 0], ["W", "1b", 0, 0, 0.5], ["Mo", "2h", "1/3", "2/3", 0.2433], ["Te", "2g", 0, 0, 0.1782], ["Te", "2g", 0, 0, 0.3085], ["Te", "2h", "1/3", "2/3", 0.4346], ["Se", "2h", "1/3", "2/3", 0.0576]], "relaxed_in": "r²SCAN+rVV10", "starting_structure": "a calculated one from the Alexandria database"}, "values": {"refractive_index_at_long_wavelengths": 3.82, "electronic_permittivity": 14.6, "refractive_index_at_589_nm": 4.57, "refractive_index_at_589_nm_by_polarisation": {"across c": 4.96, "along c": 3.85}, "birefringence_at_long_wavelengths": 0.788, "birefringence_at_589_nm": 1.111, "abbe_number": null, "onset_of_direct_absorption_at_1_per_μm_eV": 1.4, "onset_above_band_gap_eV": 0.74, "onset_of_direct_absorption_at_10_per_μm_eV": 1.66, "direct_absorption_at_589_nm_per_μm": 34, "efficiency_of_an_ideal_solar_cell_0.5_μm_thick_by_direct_absorption_percent": 11.4}, "ground_state": {"method": "r²SCAN+rVV10", "program": "dft", "energy_above_hull_meV_per_atom": 34, "magnetic_order": "none"}, "notes_on_the_results": {"notes": ["Spin–orbit coupling takes much of HSE06's gap, so this spectrum, which lacks it, may be far from the real one.", "Every transition is moved up by 0.24 eV, which makes the least direct gap 0.65 eV, as in HSE06. That is also its band gap.", "The transition across r²SCAN+rVV10's least direct gap, at K, is forbidden or nearly so: its Kane energy 2|p|²/m is under 0.01 eV. The first transition at that point whose mean Kane energy is 1 eV or more lies 0.76 eV higher.", "Direct absorption that is under 1 per μm, but can still matter in a thick piece, begins at the least direct gap of 0.65 eV.", "Some polarisation reaches 1 per μm at 1.39 eV, and at 1.69 eV all of them do, a spread of 0.30 eV. By axis, it is first reached at 1.39 eV across c and 1.69 eV along c.", "Up to 8 eV, the mean ε₂, smoothed by 0.1 eV, has peaks of 13 at 2.1 eV and 16 at 4.2 eV.", "Light of 589 nm lies above the direct gap, so the index there is the real part of a complex one, which we haven't tested and which can change fast with the wavelength. The mean index doesn't rise from 656 nm to 486, where it is 4.73 and 4.32, so it has no Abbe number.", "Sunlight (AM1.5G) offers 61.1 mA/cm² above the band gap of 0.65 eV, of which a film 500 nm thick on a mirror, with no reflection at its front, absorbs 33.8. With only the radiative loss of a perfect absorber with that gap, a film's efficiency would be 11.4%.", "Spin–orbit coupling, which is left out, narrows the least direct gap by 0.32 eV, and may move the onsets by as much. A solar cell's efficiency could be far from this one.", "Spin–orbit coupling may invert these bands, which would make this spectrum's edge false.", "The onsets share the error of HSE06's gap. In our tests on 27 semiconductors to which it gave under 1 eV, HSE06 missed the measured gap by 0.2 eV on average.", "The remaining notes are on the crystal's structure and ground state.", "In r²SCAN+rVV10, a gap as narrow as this crystal's is often half the real one, or less."]}, "run_times": {"this_property": ["HSE06 single point with band energies (12 atoms, 64 k-points, bands at 5 k-points): 69 s on 16 vCPUs (AMD EPYC).", "HSE06 single point (12 atoms, 64 k-points): 34 s on 16 vCPUs (AMD EPYC).", "r²SCAN+rVV10 single point with independent-particle optics (12 atoms, 200 k-points, 166 bands, k·p interpolation between the k-points): 79 s on 4 vCPUs (AMD EPYC).", "r²SCAN+rVV10 single point with independent-particle optics (12 atoms, 200 k-points, 1 k-point for the optics, 36 empty bands): 51 s on 4 vCPUs (AMD EPYC).", "Together these used 36 vCPU-minutes."]}}